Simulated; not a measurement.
{"series": "Crystals of Fe2 with 2 ligands bound by 1 N, 2 ligands bound by 1 N to 2 metal atoms", "what_changes": "the ligands, or the crystal's form", "about": "These values are gathered from the members' own records, and the series may have further members that aren't given here. A pair of members is compared in the methods that have both. The methods disagree on it if two put it in opposite orders, each by more than any stated margin, and it's otherwise too close to tell if one is within that margin. Signs are counted likewise. A percentage is null where the mean size is within the margin. Agreement between methods doesn't show that they're right.", "quantities": [{"quantity": "the static energy of sublimation, in kJ/mol", "methods_and_checks": ["Plane-wave PAW DFT in VASP 6.6.1, at 520 eV, without spin–orbit coupling. rev-vdW-DF2 relaxed the crystal, with its cell and in its starting symmetry unless a mode at Γ proved clearly unstable, and the free molecule. r²SCAN-D4, r²SCAN+rVV10 and, in all but the dearest crystals, PBE0-D4 are single points on those structures. The compound is taken to stay this crystal and to evaporate whole: melting, other crystal forms, the loss of a ligand and decomposition weren't calculated, so a value doesn't show that it can be sublimed. In a check against measurements, rev-vdW-DF2 met our marks for enthalpies and temperatures, but missed our mark for changes between like compounds. They're mostly halides, carbonyls, cyclopentadienyls and β-diketonates, with no amide or alkoxide. Some vibrations, single points and gases' shapes were redone after its first scores. On 69 measured crystals the enthalpy's mean error was 13% in rev-vdW-DF2, 13% in r²SCAN-D4, 19% in r²SCAN+rVV10 and 11% in PBE0-D4, with biases of +8%, +3%, +17% and +3%. Part of that is the measurements', as two of one compound differ by 13% on average, in the 39 that have several. In rev-vdW-DF2 the change between 92 like pairs was off by 14 kJ/mol (81% of its mean size), with the right sign in 40 of the 53 changes of 10 kJ/mol or more. On 29, the kelvins at which a measured pressure is reached were off by 8%, 12%, 8% and 12%, in that order of methods, and the pressures by a mean 1.0, 1.6, 1.0 and 1.7 powers of ten. For the 16 metal-organics, hypothetical packings included, log10 of the calculated pressure over the measured one averaged +1.2, +1.9, +0.1 and +2.4, and 9 M(acac)3's entropies of sublimation were 12 to 20% too high, which r²SCAN+rVV10's high enthalpies offset. Hypothetical packings were off by 24% in 25 enthalpies and 15% in 6 temperatures, in rev-vdW-DF2. The worst temperature, ZrBr4's, was off by -44%."], "members": [{"member": "Fe2(hmds)2(NHtBu)2 (hmds is C[Si](C)(C)[N-][Si](C)(C)C; NHtBu is CC(C)(C)[NH-]) in P2_1/c, COD 4331174", "note": "In the relaxed crystal Fe to Fe (bridged, and perhaps no bond) is over 4% from the measured length, so the spin, the functional or the measured structure may be wrong.", "rev-vdW-DF2": 144.4, "r²SCAN-D4": 126.2, "r²SCAN+rVV10": 144.1, "PBE0-D4": 122.5}, {"member": "Fe2(C4H14NSi2)4 (C4H14NSi2 is C[SiH](C)[N-][SiH](C)C) in P-1, COD 4325811", "note": "In the relaxed crystal Fe to Fe (bridged, and perhaps no bond) is over 4% from the measured length, so the spin, the functional or the measured structure may be wrong.", "rev-vdW-DF2": 167.9, "r²SCAN-D4": 148.1, "r²SCAN+rVV10": 166.6, "PBE0-D4": 149.2}, {"member": "Fe2(C9H20N3)2(hmds)2 (C9H20N3 is CCN(CC)C(=[N-])N(CC)CC; hmds is C[Si](C)(C)[N-][Si](C)(C)C) in P-1, COD 4302930", "note": "In the relaxed crystal Fe to Fe (bridged, and perhaps no bond) is over 4% from the measured length, so the spin, the functional or the measured structure may be wrong.", "rev-vdW-DF2": 191.8, "r²SCAN-D4": 163.9, "r²SCAN+rVV10": 193.3, "PBE0-D4": 155.6}], "agreement": {"margin": 2.0, "all methods": {"on_each_member's_sign": {"agree": 3, "disagree": 0}, "on_each_pair's_order": {"agree": 3, "disagree": 0}}, "r²SCAN-D4 against rev-vdW-DF2": {"on_each_member's_sign": {"agree": 3, "disagree": 0}, "on_each_pair's_order": {"agree": 3, "disagree": 0}, "mean_difference": -22.0, "mean_absolute_difference_as_percent_of_the_mean_size": 13.1, "mean_absolute_difference_in_changes_between_members_as_percent_of_their_mean_size": 20.5}, "r²SCAN+rVV10 against rev-vdW-DF2": {"on_each_member's_sign": {"agree": 3, "disagree": 0}, "on_each_pair's_order": {"agree": 3, "disagree": 0}, "mean_difference": -0.0333, "mean_absolute_difference_as_percent_of_the_mean_size": 0.6, "mean_absolute_difference_in_changes_between_members_as_percent_of_their_mean_size": 5.9}, "PBE0-D4 against rev-vdW-DF2": {"on_each_member's_sign": {"agree": 3, "disagree": 0}, "on_each_pair's_order": {"agree": 3, "disagree": 0}, "mean_difference": -25.6, "mean_absolute_difference_as_percent_of_the_mean_size": 15.2, "mean_absolute_difference_in_changes_between_members_as_percent_of_their_mean_size": 36.9}}}]}